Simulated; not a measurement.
{"formula": "NdOBr", "space_group": "P4/nmm", "property": "relaxed structure and formation energy", "method": {"name": "r²SCAN", "program": "our DFT code", "known_error": "On layered and molecular crystals in our tests, it missed measured formation enthalpies by 0.09 eV per atom on average, and without dispersion forces made volumes 4% too large. Its competing phases and elements may have used any of our builds. Put on one zero, their energies agreed within 0.13 meV per atom in nine of ten, but about one magnetic run in fifty ended in another state."}, "notes": ["The hull is built from a list of measured and predicted phases of these elements, in the same method. Most of those were relaxed by a learned potential and then loosely by DFT, which in a few left the potential's cell as it was.", "The formation energy is relative to double hcp Nd, O₂ molecules and solid Br₂.", "Our list of phases has no other structure of this formula, so none was compared.", "Nd is calculated as trivalent, with its 4f electrons held in the core, so their moment and levels are left out. Its PAW file is pslibrary's, regenerated with an added f projector that was set by agreement with VASP.", "Holding 4f in the core leaves false steps in formation energy from one lanthanide to the next. In our tests against measurement, and relative to La₂O₃, the sesquioxides in plain r²SCAN are bound too weakly by 0.4 eV for each Pr, 0.25 for Nd and 0.1 for Sm, and too strongly by up to 0.1 for Tb to Er and 0.2 for Tm. Gd's and Lu's, with 4f in the valence, are 0.15 and 0.2 too weak on that scale. The steps are smaller in alloys. The energy above the hull mostly cancels these steps. A frozen 4f shell overstates the lanthanides' contraction. In our r²SCAN tests against measured cells, insulators' volumes were typically 2% too large with Pr or Nd and 1 to 2% too small with Dy to Tm, against 0.5% too large with Y, La or Lu.", "The gap in r²SCAN is usually too narrow, but the 4f levels that are left out, above all Pr's and Tb's, can really lie inside a wide gap, and make the real one narrower still."], "caution": "Some of these results are doubtful; see the notes after them.", "values": {"formation_energy_eV_per_atom": -3.17, "energy_above_hull_meV_per_atom": 0, "band_gap_eV": 4.96, "gap_is_direct": true, "least_direct_gap_eV": 4.96, "density_g_per_cm3": 6.05, "volume_Å3_per_atom": 21.98, "magnetic_order_without_4f_moments": "none", "dimensions_of_bonding": 2, "is_polar": false, "nearest_neighbours_Å": {"Nd–O": 2.34, "Nd–Br": 3.26}, "neighbours": {"Nd": "4 O at 2.34 Å and 4 Br at 3.26 Å [1 more Br at 3.99 Å]", "O": "4 Nd at 2.34 Å", "Br": "4 Nd at 3.26 Å"}, "shortest_distances_of_other_pairs_Å": {"Nd–Nd": 3.71}, "lowest_mixture_of_other_formulas": [{"formula": "Nd3O4Br", "space_group": "Cmcm", "share_of_atoms": 0.667, "formation_energy_eV_per_atom": -3.46, "structure_is_by_analogy": true}, {"formula": "NdBr3", "space_group": "Cmcm", "share_of_atoms": 0.333, "formation_energy_eV_per_atom": -2.177, "structure_is_from": "the Materials Project"}], "energy_above_that_mixture_meV_per_atom": -137}, "measured": ["Measured at an unlisted temperature: a = 4.017 Å and c = 7.619 Å (Wyckoff, Crystal Structures, volume 1, 1963; COD 9009172). The relaxed volume is 7.3% larger. In the measured cell, the relaxed fractional coordinates put every atom within 0.14 Å of its measured place.", "Measured: volume 20.49 Å³/atom (diffraction)."], "structure": {"origin_choice": 2, "cell": {"a": 4.013, "c": 8.189}, "sites": [["Nd", "2c", 0.25, 0.25, 0.1462], ["O", "2a", 0.75, 0.25, 0], ["Br", "2c", 0.25, 0.25, 0.6584]], "relaxed_in": "r²SCAN", "before_relaxation": {"source": "a measured one from the Crystallography Open Database", "space_group": "P4/nmm", "origin_choice": 2, "cell": {"a": 4.017, "c": 7.619}, "sites": [["Nd", "2c", 0.25, 0.25, 0.16], ["O", "2a", 0.75, 0.25, 0], ["Br", "2c", 0.25, 0.25, 0.64]]}}, "notes_on_the_results": {"notes": ["DFT reaches this structure both by itself and after a learned potential has taken the relaxation's first steps. No distortion of lower symmetry was looked for, except any that an order of spins or orbitals brings, so the crystal may be unstable against one.", "Its volume ends 7% larger and its cell's c ends 7% longer than in the measured structure from which it began, which is beyond the usual error.", "Through its 4 O and 4 Br, Nd shares faces with 4 Nd, edges with 4 Nd, and corners with 4 Nd.", "The strongest bonds, judged by their lengths, form layers, and the shortest contact between those is Br–Br at 3.84 Å.", "The relaxed crystal is itself among the listed phases, one from the Materials Project, and the Materials Project or the COD lists a sample in its space group.", "No moments survive from a start with parallel spins.", "The band gap is direct, at Γ."]}, "run_times": {"relaxation_and_ground_state": ["Our DFT code, r²SCAN single point, 2 runs (6 atoms, 64 k-points, spin-polarised): 6 to 7 s each on 4 vCPUs (AMD EPYC).", "Our DFT code, r²SCAN relaxation, 5 runs (6 atoms): from 7 s (64 k-points, 2 steps) to 11 s (64 k-points, 7 steps) on 4 vCPUs, summing to 44 s.", "Our DFT code, r²SCAN single point with band energies, 2 runs (6 atoms, 64 k-points): 6 s (bands at 14 k-points) and 8 s (bands at 63 k-points) on 4 vCPUs (AMD EPYC).", "Together these used 4.7 vCPU-minutes."]}}